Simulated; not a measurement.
{"formula": "AgBi2F8", "space_group": "C2/m", "property": "infrared spectrum", "method": {"name": "r²SCAN, from the harmonic vibrations at Γ and the Born charges, with those charges from Berry phases, and with the electronic permittivity in HSE06", "program": "dft", "known_error": "In our tests of r²SCAN on 200 measured infrared and Raman lines of 41 crystals, half of the frequencies were within 1.6% and nine in ten within 7%, soft ones worst, but no intensity was compared with a measurement; none of those tests was on a magnet."}, "notes": ["In our tests HSE06's electronic permittivity was 5% below the measured one in MnO, and 7 to 25% below PBEsol+U's in four oxides.", "By symmetry, the optical modes are 10Ag + 5Bg, seen in Raman spectra alone; and 5Au + 10Bu, seen in infrared spectra alone.", "Only a few kinds of bond are examined in naming a mode's motion, so it may also stretch others.", "The magnetic order has less symmetry than the atoms, and the modes are averaged over its domains, so any splitting that it causes is left out.", "The lines are at their harmonic, transverse frequencies. Stability away from Γ wasn't calculated. Intensities are areas, averaged over directions and for a mole of the formula as it's written. A relative one has the largest as 100, and is null where symmetry forbids the line. Brackets give the direction of the field that is absorbed. Only the main shares of the kinetic energy are given.", "The values leave out spin–orbit coupling.", "The remaining notes are on the crystal's structure and ground state.", "r²SCAN can choose the wrong magnetic order, or give one to a crystal that really has none."], "caution": "Some of these results are doubtful; see the notes after them.", "structure": {"cell": {"a": 14.717, "b": 3.631, "c": 5.823, "beta": 108.34}, "sites": [["Ag", "2a", 0, 0, 0], ["Bi", "4i", 0.3238, 0, 0.3122], ["F", "4i", 0.0943, 0, 0.4738], ["F", "4i", 0.1776, 0, 0.9681], ["F", "4i", 0.2857, 0, 0.6688], ["F", "4i", 0.4677, 0, 0.1726]], "relaxed_in": "r²SCAN", "starting_structure": "a calculated one from the Alexandria database"}, "values": {"infrared_active_lines": 15, "strongest_line_cm-1": 104, "its_intensity_km_per_mol": 1024, "total_intensity_km_per_mol": 4148, "highest_polar_longitudinal_frequency_cm-1": 449, "lines": [{"frequency_cm-1": 31, "symmetry": "Bg", "relative_intensity": null, "raman_active": true, "kinetic_energy": "Bi 86%"}, {"frequency_cm-1": 59, "symmetry": "Au (∥ b)", "relative_intensity": 45, "raman_active": false, "kinetic_energy": "Bi 37%, Ag 37%, F 25%"}, {"frequency_cm-1": 65, "symmetry": "Bu (⊥ b)", "relative_intensity": 3, "raman_active": false, "kinetic_energy": "Ag 68%, F 17%"}, {"frequency_cm-1": 79, "symmetry": "Bg", "relative_intensity": null, "raman_active": true, "kinetic_energy": "F 86%", "motion": "stretches Ag–F"}, {"frequency_cm-1": 95, "symmetry": "Bu (⊥ b)", "relative_intensity": 0, "raman_active": false, "kinetic_energy": "Ag 61%, F 27%"}, {"frequency_cm-1": 104, "symmetry": "Ag", "relative_intensity": null, "raman_active": true, "kinetic_energy": "Bi 88%"}, {"frequency_cm-1": 104, "symmetry": "Au (∥ b)", "relative_intensity": 100, "raman_active": false, "kinetic_energy": "F 66%, Ag 33%", "motion": "stretches Bi–F"}, {"frequency_cm-1": 123, "symmetry": "Bu (⊥ b)", "relative_intensity": 22, "raman_active": false, "kinetic_energy": "F 84%"}, {"frequency_cm-1": 127, "symmetry": "Ag", "relative_intensity": null, "raman_active": true, "kinetic_energy": "Bi 68%, F 32%"}, {"frequency_cm-1": 152, "symmetry": "Ag", "relative_intensity": null, "raman_active": true, "kinetic_energy": "F 96%"}, {"frequency_cm-1": 170, "symmetry": "Bu (⊥ b)", "relative_intensity": 70, "raman_active": false, "kinetic_energy": "F 85%", "motion": "stretches Bi–F"}, {"frequency_cm-1": 187, "symmetry": "Ag", "relative_intensity": null, "raman_active": true, "kinetic_energy": "F 80%, Bi 20%"}, {"frequency_cm-1": 190, "symmetry": "Bu (⊥ b)", "relative_intensity": 66, "raman_active": false, "kinetic_energy": "F 82%, Bi 18%", "motion": "stretches Bi–F"}, {"frequency_cm-1": 211, "symmetry": "Bg", "relative_intensity": null, "raman_active": true, "kinetic_energy": "F 100%", "motion": "stretches Bi–F"}, {"frequency_cm-1": 222, "symmetry": "Ag", "relative_intensity": null, "raman_active": true, "kinetic_energy": "F 90%", "motion": "stretches Bi–F"}, {"frequency_cm-1": 244, "symmetry": "Bu (⊥ b)", "relative_intensity": 0, "raman_active": false, "kinetic_energy": "F 96%"}, {"frequency_cm-1": 248, "symmetry": "Au (∥ b)", "relative_intensity": 25, "raman_active": false, "kinetic_energy": "F 95%", "motion": "stretches Bi–F"}, {"frequency_cm-1": 275, "symmetry": "Au (∥ b)", "relative_intensity": 14, "raman_active": false, "kinetic_energy": "F 99%", "motion": "stretches Bi–F"}, {"frequency_cm-1": 277, "symmetry": "Ag", "relative_intensity": null, "raman_active": true, "kinetic_energy": "F 99%"}, {"frequency_cm-1": 279, "symmetry": "Ag", "relative_intensity": null, "raman_active": true, "kinetic_energy": "F 94%", "motion": "stretches Bi–F"}, {"frequency_cm-1": 283, "symmetry": "Bg", "relative_intensity": null, "raman_active": true, "kinetic_energy": "F 100%", "motion": "stretches Bi–F"}, {"frequency_cm-1": 285, "symmetry": "Bu (⊥ b)", "relative_intensity": 22, "raman_active": false, "kinetic_energy": "F 80%, Ag 17%"}, {"frequency_cm-1": 300, "symmetry": "Bu (⊥ b)", "relative_intensity": 3, "raman_active": false, "kinetic_energy": "F 93%"}, {"frequency_cm-1": 301, "symmetry": "Au (∥ b)", "relative_intensity": 16, "raman_active": false, "kinetic_energy": "F 92%", "motion": "stretches Ag–F"}, {"frequency_cm-1": 311, "symmetry": "Bg", "relative_intensity": null, "raman_active": true, "kinetic_energy": "F 100%", "motion": "stretches Bi–F"}, {"frequency_cm-1": 316, "symmetry": "Bu (⊥ b)", "relative_intensity": 11, "raman_active": false, "kinetic_energy": "F 92%", "motion": "stretches Bi–F"}, {"frequency_cm-1": 332, "symmetry": "Ag", "relative_intensity": null, "raman_active": true, "kinetic_energy": "F 100%", "motion": "stretches Bi–F"}, {"frequency_cm-1": 350, "symmetry": "Ag", "relative_intensity": null, "raman_active": true, "kinetic_energy": "F 99%", "motion": "stretches Bi–F"}, {"frequency_cm-1": 376, "symmetry": "Ag", "relative_intensity": null, "raman_active": true, "kinetic_energy": "F 98%", "motion": "stretches Bi–F"}, {"frequency_cm-1": 417, "symmetry": "Bu (⊥ b)", "relative_intensity": 7, "raman_active": false, "kinetic_energy": "F 99%", "motion": "stretches Bi–F"}]}, "ground_state": {"method": "r²SCAN", "program": "dft", "energy_above_hull_meV_per_atom": 49, "magnetic_order": "antiferromagnetic"}, "notes_on_the_results": {"notes": ["Those differ slightly, which adds to the error of any difference between the runs, and can by itself fail a check.", "The Born charges, as means over directions and each element's atoms, are 2.73 for Ag, 4.69 for Bi and −1.51 for F. A line's dipole needn't follow from the mean Born charges, since their principal values run from 1.71 to 4.57 for Ag, from 3.67 to 5.48 for Bi and from −2.40 to −0.57 for F.", "The remaining notes are on the crystal's structure and ground state.", "Without a U, the gap in r²SCAN of a compound with moments on an open d shell can be several times too narrow."]}, "run_times": {"this_property": ["r²SCAN finite-difference Γ-point phonons with their ground state (22 atoms, 144 k-points, spin-polarised): 45 min on 16 vCPUs (Intel Xeon).", "r²SCAN single point with Berry-phase polarisation, 34 runs (22 atoms, 175 k-points, spin-polarised): 31 s to 2.2 min each on 16 vCPUs, summing to 43 min.", "HSE06 single point (22 atoms, 36 k-points, spin-polarised): 1.7 min on 16 vCPUs (Intel Xeon).", "HSE06 DFPT permittivity and Born charges with their ground state (22 atoms, 36 k-points, further k-points of its own for the field's response, spin-polarised): 16 min on 32 vCPUs (AMD EPYC).", "r²SCAN finite-difference Γ-point phonons with their ground state (22 atoms, 560 k-points, spin-polarised): 1.7 h on 16 vCPUs (AMD EPYC).", "Together these used 59 vCPU-hours."]}}